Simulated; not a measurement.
{"formula": "Sr2PdBi2", "space_group": "C2/m", "property": "orbital make-up of the electronic states", "method": {"name": "r²SCAN+rVV10, with Löwdin's projections of the states", "program": "our DFT code", "known_error": "In our tests on 61 crystals, our DFT code and VASP agreed within 0.05 eV on a centre and 1 point on a share nine times in ten, but another choice of orbitals often changes a share by 10 to 60% of itself, and typically moves a centre by 0.1 eV, or by 0.3 for an early metal's d and 0.7 for a metal's p."}, "notes": ["Our DFT code projects the states on free atoms' orbitals, made orthogonal by Löwdin's method, and our own script averages over energy, so counts and shares are approximate.", "A shell's centre is the mean energy of the middle 80% of its filled states, over all its element's atoms, and its marks are the means around their 10% and 90% points. Its count includes its share of the bonds, so a formally empty shell has one too.", "Energies are from the Fermi level, and states are counted down to −12 eV, or −17 for Bi 6s and Bi 6p. A shell may have gaps between its marks, so its centre is a mean and needn't be a level. Weight in a distant band can pull a mark far out, and the centre too.", "Densities of states are of both spins, and are converged to about 5%, except beside narrow peaks and in dips. Those at the Fermi level are averaged over about 0.1 eV, so beside a steep edge they take in its tail.", "The rest of the states lies in shells that aren't named, such as most elements' outer s, or in no orbital, as between the atoms. Most metals' empty p shells aren't projected on, so their neighbours' counts and shares take in part of that weight.", "The empty d shell of Sr is projected on for the shares, and not for the counts.", "The d shell of Sr is wide enough to take in part of the neighbours' states, so its weight at the Fermi level can be too high.", "These states are calculated without spin–orbit coupling, which would split Bi 6p."], "structure": {"cell": {"a": 11.847, "b": 4.802, "c": 12.067, "beta": 118.08}, "sites": [["Sr", "4i", 0.0061, 0, 0.3385], ["Sr", "4i", 0.1802, 0, 0.1172], ["Pd", "4i", 0.2835, 0, 0.6551], ["Bi", "4i", 0.3418, 0, 0.4422], ["Bi", "4i", 0.4761, 0, 0.1284]], "relaxed_in": "r²SCAN+rVV10", "starting_structure": "a calculated one from the Alexandria database"}, "values": {"filled_shells": {"Pd 4d": {"electrons_per_atom": 9.5, "centre_eV": -2.79, "lower_mark_eV": -3.8, "upper_mark_eV": -1.5}, "Bi 6s": {"electrons_per_atom": 1.8, "centre_eV": -10.92, "lower_mark_eV": -11.7, "upper_mark_eV": -8.0}, "Bi 6p": {"electrons_per_atom": 4.2, "centre_eV": -2.4, "lower_mark_eV": -4.2, "upper_mark_eV": -0.6}}, "states_at_the_fermi_level_per_eV_per_atom": 0.56, "mean_states_per_eV_per_atom_in_ranges_from_the_fermi_level": {"−1.5 to 0 eV": 0.55, "−0.3 to 0 eV": 0.45, "0 to 0.3 eV": 0.43, "0 to 1.5 eV": 0.38}, "shares_at_the_fermi_level_percent": {"Bi 6p": 53, "Sr 4d": 27, "Pd 4d": 11, "Bi 6s": 3, "the rest": 7}, "states_at_the_fermi_level_per_eV_per_atom_of_its_element": {"Sr 4d": 0.38, "Pd 4d": 0.3, "Bi 6s": 0.041, "Bi 6p": 0.74}}, "ground_state": {"method": "r²SCAN+rVV10", "program": "our DFT code", "energy_above_hull_meV_per_atom": 41, "magnetic_order": "none"}, "notes_on_the_results": {"notes": ["Within 1.5 eV of the Fermi level the density of states, per eV and atom and averaged over about 0.1 eV, is highest (0.75) at −1.40 eV. Within 1.5 eV of the Fermi level it is lowest (0.25) at the upper end of that range."]}, "run_times": {"this_property": ["Our DFT code, r²SCAN+rVV10 single point with density of states, 2 runs (10 atoms, 8×8×8 k-mesh, 15×15×15 k-mesh for the density of states): 2.3 to 2.6 min each on 16 vCPUs (AMD EPYC).", "Of these, the runs added for the analysis of the shells (methods run: r²SCAN+rVV10) used 37 vCPU-minutes.", "Of these, the runs added for the analysis of the Fermi level (methods run: r²SCAN+rVV10) used 42 vCPU-minutes.", "A calculation may also rest on runs that weren't added for it."]}}